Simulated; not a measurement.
{"formula": "FeI2", "space_group": "C2/m", "property": "surface energy and band edges", "of": {"face": "(0 1 0)", "termination": "half a plane of FeI2, with FeI2 at 2.06 Å beneath it as cut"}, "method": {"name": "r²SCAN+U+rVV10 (U = 2.5 eV on Fe) on a slab", "program": "dft"}, "notes": ["Those differ slightly, which adds to the error of any difference between the runs, and can by itself fail a check.", "The cut leaves half of one plane on each side, and a face that ends in a whole plane can have very different values.", "The cut breaks 8.5 Fe–I (2.88 Å) bonds per nm², for the two new faces together.", "In the slab, the orbitals that have a U started from the crystal's own filling. The free atoms were slightly shaken. The outer ions' other fillings weren't searched, and one may lie lower.", "The slab is bare and stoichiometric. A learned potential (PET-OMat) chose its cut and starting positions, from which r²SCAN+U+rVV10 relaxed it, with its middle held.", "The values leave out spin–orbit coupling.", "The remaining notes are on the crystal's structure and ground state.", "In our tests on five chlorides and bromides, the gap in r²SCAN with a U was up to 1.5 eV too narrow.", "With spin–orbit coupling a gap in r²SCAN+U+rVV10 is usually too narrow, so it needn't be nearer the real one than the gap without.", "r²SCAN+U+rVV10 can choose the wrong magnetic order, or give one to a crystal that really has none.", "With a U, an order of the d orbitals can distort a crystal far more than it really does."], "caution": "Some of these results are doubtful; see the notes after them.", "values": {"surface_energy_J_per_m2": null, "ionisation_energy_eV": null, "electron_affinity_eV": null}, "structure": {"cell": {"a": 6.956, "b": 4.119, "c": 6.773, "beta": 90.5}, "sites": [["Fe", "2a", 0, 0, 0], ["I", "4i", 0.3326, 0, 0.2397]], "relaxed_in": "r²SCAN+U+rVV10 (U = 2.5 eV on Fe)", "starting_structure": "a calculated one from the Materials Project", "slab": {"atoms": 36, "thickness_A": 12.4, "surface_cell": {"a": 6.96, "b": 13.55, "gamma": 90.5}}}, "ground_state": {"method": "r²SCAN+U+rVV10", "program": "dft", "energy_above_hull_meV_per_atom": 0, "magnetic_order": "antiferromagnetic"}, "notes_on_the_results": {"notes": ["The slab, or the cell that it's set against, may not have kept the crystal's state of spins and orbitals. So its figures are unreliable, and none is given as a value.", "The remaining notes are on the crystal's structure and ground state.", "The crystal's relaxation began in space group P-3m1 with 3 atoms in the primitive cell, and didn't keep that symmetry.", "An estimate puts this formula's other structure higher. It rests on a stored DFT result in the DFT code's r²SCAN+U, shifted by a fit to the scale of the DFT code's r²SCAN+U+rVV10. Only the shift depends on a structure that a learned potential relaxed.", "In rougher runs, whose k-points may differ, another magnetic order lies only 1.5 meV per Fe below the one that is given, and has a gap in r²SCAN+U+rVV10 that is about 0.4 eV narrower."], "on_the_method": {"known_error": "None applies, since it gives no value."}}, "run_times": {"this_property": ["The learned potential PET-OMat, first guess at the structure, which DFT may not use (6 atoms): 10 s on 4 vCPUs (Intel Xeon).", "The learned potential PET-OMat, screening and relaxations of candidate slabs, 3 runs (at most 96 atoms): from 30 s (1 face) to 2.9 min (13 faces) on 16 vCPUs (AMD EPYC), summing to 4.0 min.", "r²SCAN+U+rVV10 relaxation in a fixed cell, 8 runs (spin-polarised): from 18 s (6 atoms, 72 k-points, 4 steps) to 26 min (36 atoms, 6 k-points, cell with vacuum, 7 steps) on 16 vCPUs, summing to 42 min.", "r²SCAN+U+rVV10 single point, 4 runs (spin-polarised): from 36 s (6 atoms, 60 k-points) to 54 s (12 atoms, 6 k-points, cell with vacuum) on 4 vCPUs (Intel Xeon), summing to 2.9 min.", "r²SCAN+U+rVV10 single point, 7 runs (spin-polarised, cell with vacuum): from 18 s (12 atoms, 15 k-points) to 9.5 min (36 atoms, 6 k-points) on 16 vCPUs, summing to 25 min.", "r²SCAN+U+rVV10 single point with band energies, 2 runs (spin-polarised, cell with vacuum): 2.3 min (18 atoms, 15 k-points, bands at 35 k-points) and 6.1 min (36 atoms, 9 k-points, bands at 20 k-points) on 16 vCPUs (Intel Xeon).", "r²SCAN+U+rVV10 single point with band energies (6 atoms, 45 k-points, bands at 1 k-point, spin-polarised): 24 s on 4 vCPUs (Intel Xeon).", "HSE06 single point with band energies (6 atoms, 45 k-points, bands at 8 k-points, spin-polarised): 49 s on 16 vCPUs (AMD EPYC).", "PBEsol+U single point, 2 runs (6 atoms, 16 k-points, spin-polarised): 7 to 11 s each on 4 vCPUs (AMD EPYC).", "PBEsol+U search for the lowest filling of the orbitals (6 atoms, 16 k-points, spin-polarised, light settings): 14 s on 4 vCPUs (AMD EPYC).", "HSE06 single point with band energies (6 atoms, 45 k-points, bands at 8 k-points, spin-polarised): 3.3 min on 16 vCPUs (AMD EPYC).", "HSE06 single point (12 atoms, 6 k-points, spin-polarised, cell with vacuum): 7.6 min on 16 vCPUs (Intel Xeon).", "r²SCAN+U+rVV10 single point, with its SCF unconverged (36 atoms, 9 k-points, spin-polarised, cell with vacuum): 31 min on 16 vCPUs (Intel Xeon).", "r²SCAN+U+rVV10 single point, with its SCF unconverged, 2 runs (36 atoms, 49 k-points, spin-polarised, cell with vacuum): 1.7 to 2.4 h each on 32 vCPUs (Intel Xeon).", "r²SCAN+U+rVV10 single point (36 atoms, 9 k-points, spin-polarised, cell with vacuum): 2.1 h on 32 vCPUs (Intel Xeon).", "r²SCAN+U+rVV10 single point, out of memory (36 atoms, 49 k-points, spin-polarised, cell with vacuum): 12 s on 32 vCPUs (Intel Xeon).", "HSE06 single point, with its SCF unconverged, 2 runs (24 atoms, 4 k-points, spin-polarised, cell with vacuum): 13 to 14 min each on 16 vCPUs (Intel Xeon).", "r²SCAN+U+rVV10 relaxation in a fixed cell, with its SCF unconverged (36 atoms, 6 k-points, spin-polarised, cell with vacuum): 50 min on 16 vCPUs (Intel Xeon).", "r²SCAN+U+rVV10 relaxation in a fixed cell (36 atoms, 6 k-points, spin-polarised, cell with vacuum, 5 steps): 2.1 h on 32 vCPUs (Intel Xeon).", "Together these used 317 vCPU-hours.", "These runs were for 5 cuts of its faces together."]}}